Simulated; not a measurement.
{"formula": "RbLiCrO4", "space_group": "P6_3", "property": "relaxed structure and formation energy", "method": {"name": "r²SCAN", "program": "dft", "known_error": "On oxides and halides in our tests, it missed measured formation enthalpies by 0.07 eV per atom and volumes by 1% on average. Its competing phases and elements may have used any of our builds. Put on one zero, their energies agreed within 0.13 meV per atom in nine of ten, but about one magnetic run in fifty ended in another state."}, "notes": ["A learned potential took the relaxation's first steps, and DFT finished it. No distortion of lower symmetry was looked for, except any that an order of spins or orbitals brings, so the crystal may be unstable against one.", "The hull is built from a list of measured and predicted phases of these elements, in the same method. Most of those were relaxed by a learned potential and then loosely by DFT, which in a few left the potential's cell as it was.", "In our tests the cohesive energies of 22 transition metals missed by 0.4 eV per atom on average, and a compound carries its elements' errors in proportion.", "A label such as O1 counts that element's sites, in the structure's order.", "The formation energy is relative to bcc Rb, bcc Li, antiferromagnetic bcc Cr and O₂ molecules.", "In a chromate or an alkali metal's vanadate, the gap in r²SCAN can be too wide, as four were by 15 to 23% in our tests."], "values": {"formation_energy_eV_per_atom": -2.156, "energy_above_hull_meV_per_atom": 0, "cohesive_energy_eV_per_atom": 4.61, "band_gap_eV": 3.27, "gap_is_direct": false, "least_direct_gap_eV": 3.32, "density_g_per_cm3": 3.02, "volume_Å3_per_atom": 16.36, "magnetic_order": "none", "dimensions_of_bonding": 3, "is_polar": true, "nearest_neighbours_Å": {"Cr–O": 1.64, "Li–O": 1.93, "Rb–O": 2.95}, "neighbours": {"Rb": "9 O (3 at 2.95, 3 at 3.10 and 3 at 3.11 Å)", "Li": "4 O at 1.93 Å [LiO₄ tetrahedron, angles 105 to 113°]", "Cr": "4 O at 1.64 Å [CrO₄ tetrahedron]", "O1": "1 Cr at 1.64 Å, 1 Li at 1.93 Å and 3 Rb at 3.11 Å", "O2": "1 Cr at 1.64 Å, 1 Li at 1.93 Å and 2 Rb at 2.95 and 3.10 Å"}, "shortest_distances_of_other_pairs_Å": {"Li–Cr": 3.26, "Rb–Li": 3.53, "Rb–Cr": 3.62}, "lowest_mixture_of_other_formulas": [{"formula": "Li2CrO4", "space_group": "R-3", "share_of_atoms": 0.5, "formation_energy_eV_per_atom": -2.143, "structure_is_from": "the Materials Project"}, {"formula": "Rb2CrO4", "space_group": "Pnma", "share_of_atoms": 0.5, "formation_energy_eV_per_atom": -2.148, "structure_is_from": "the Materials Project"}], "energy_above_that_mixture_meV_per_atom": -10}, "measured": ["Measured: volume 16.92 Å³/atom (diffraction).", "Measured: volume 16.89 Å³/atom (diffraction)."], "structure": {"cell": {"a": 5.363, "c": 9.194}, "sites": [["Rb", "2a", 0, 0, 0], ["Li", "2b", "1/3", "2/3", 0.1846], ["Cr", "2b", "1/3", "2/3", 0.7965], ["O", "2b", "1/3", "2/3", 0.9751], ["O", "6c", 0.0371, 0.384, 0.7396]], "relaxed_in": "r²SCAN", "before_relaxation": {"source": "a calculated one from the Materials Project", "space_group": "P6_3", "cell": {"a": 5.344, "c": 9.141}, "sites": [["Rb", "2a", 0, 0, 0], ["Li", "2b", "1/3", "2/3", 0.1854], ["Cr", "2b", "1/3", "2/3", 0.7956], ["O", "2b", "1/3", "2/3", 0.9757], ["O", "6c", 0.0358, 0.3805, 0.7387]]}}, "notes_on_the_results": {"notes": ["Through its 4 O, Li shares corners with 4 Cr. Through its 4 O, Cr shares corners with 4 Li. That count leaves out Rb.", "Another structure of this formula, one from the Materials Project in space group P31c, is level with the crystal, and has nearly the same volume.", "The relaxed crystal is itself among the listed phases, one from the Materials Project, and the Materials Project or the COD lists a sample in its space group.", "No moments survive from a start with parallel spins.", "The band gap is indirect, from a point near k = (0, 0, 0.3) to K. The least direct gap lies at M. Here k is in the reciprocal axes of the conventional cell."]}, "run_times": {"relaxation_and_ground_state": ["r²SCAN single point, 2 runs (14 atoms): 19 s (196 k-points) and 20 s (75 k-points, spin-polarised) on 4 vCPUs (AMD EPYC).", "r²SCAN relaxation (14 atoms, 75 k-points, 6 steps): 18 s on 4 vCPUs (AMD EPYC).", "r²SCAN single point with band energies, 2 runs (14 atoms, 75 k-points): 16 s (bands at 28 k-points) and 20 s (bands at 62 k-points) on 4 vCPUs (AMD EPYC).", "Together these used 6.2 vCPU-minutes."]}}